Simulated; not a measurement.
{"formula": "Hf2RuAu3", "space_group": "P4mm", "property": "Bader charges", "method": {"name": "r²SCAN, with Bader's analysis of the density", "program": "our DFT code", "known_error": "In our tests on over 100 crystals, our DFT code's and VASP's mean charges of an element differed by 0.01 e in the median, and by about 0.3 e at most, in perchlorates, where our DFT code's match a calculation with all the electrons."}, "notes": ["Sites are numbered by element in the order of the structure's list, and are given only where an element's atoms differ by 0.05 e or more.", "A Bader charge is not an oxidation state: in a salt it's usually smaller, and in an alloy it also counts how the atoms share the space.", "Our own script averages the atoms' charges, and gives any maximum of the density on a bond between two like atoms of a non-metal or metalloid to those atoms.", "Electrons between the atoms, as in an electride, count as an atom's unless the density has a maximum there.", "The values leave out spin–orbit coupling."], "structure": {"cell": {"a": 3.492, "c": 8.739}, "sites": [["Hf", "1a", 0, 0, 0], ["Hf", "1b", 0.5, 0.5, 0.4775], ["Ru", "1a", 0, 0, 0.3264], ["Au", "1a", 0, 0, 0.6557], ["Au", "1b", 0.5, 0.5, 0.1538], ["Au", "1b", 0.5, 0.5, 0.828]], "relaxed_in": "r²SCAN", "starting_structure": "a calculated one from the Open Quantum Materials Database"}, "values": {"mean_charges_e": {"Hf": 1.8, "Ru": -0.81, "Au": -0.93}, "charges_of_unlike_sites_e": {"Hf1": 1.86, "Hf2": 1.74, "Au1": -0.85, "Au2": -1.07, "Au3": -0.88}, "mean_basin_volumes_Å3": {"Hf": 12.8, "Ru": 19.0, "Au": 20.7}}, "ground_state": {"method": "r²SCAN", "program": "our DFT code", "energy_above_hull_meV_per_atom": 56, "magnetic_order": "none"}, "run_times": {"this_property": ["Our DFT code, r²SCAN single point with Bader charges (6 atoms, 784 k-points): 41 s on 4 vCPUs (AMD EPYC)."]}}